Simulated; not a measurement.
{"formula": "HfFe2Pd8", "space_group": "C2/m", "property": "relaxed structure and formation energy", "method": {"name": "r²SCAN", "program": "dft", "known_error": "On magnetic metals in our tests, it missed measured formation enthalpies by 0.08 eV per atom and volumes by 2% on average. Its competing phases and elements may have used any of our builds. Put on one zero, their energies agreed within 0.13 meV per atom in nine of ten, but about one magnetic run in fifty ended in another state."}, "notes": ["A learned potential took the relaxation's first steps, and DFT finished it. No distortion of lower symmetry was looked for, except any that an order of spins or orbitals brings, so the crystal may be unstable against one.", "The values with spin–orbit coupling rest on a further run, with no atom moved and the spins started along c. All the others leave it out.", "The hull is built from a list of measured and predicted phases of these elements, in the same method. Most of those were relaxed by a learned potential and then loosely by DFT, which in a few left the potential's cell as it was.", "In our tests the cohesive energies of 22 transition metals missed by 0.4 eV per atom on average, and a compound carries its elements' errors in proportion.", "The states at the Fermi level are averaged over about 0.1 eV.", "A label such as Pd1 counts that element's sites, in the structure's order.", "The formation energy is relative to hcp Hf, ferromagnetic bcc Fe and fcc Pd (ferromagnetic in r²SCAN, unlike the real metal; the moments lower that metal by about 10 meV per Pd atom).", "Our list of phases has no other structure of this formula, so none was compared.", "r²SCAN puts the magnetic metals Cr, Fe and Co too low in energy beside many of their compounds, so one that has been made can seem unstable, most of all where that element is among its competing phases. In our tests, the formation energies of CoSb, Co₂P, Zr₂Co, HfCo₂, FeGe, FeSi and Cr₃Si lay about 0.1 to 0.2 eV per atom above measured ones, but those of Pt's alloys with Cr or Fe (CrPt₃, FePt, FePt₃ and Fe₃Pt) lay about as far below.", "r²SCAN can give a metal moments that are too large, or that the real one lacks, and can choose the wrong order."], "structure": {"cell": {"a": 13.867, "b": 3.981, "c": 6.258, "beta": 107.85}, "sites": [["Hf", "2a", 0, 0, 0], ["Fe", "4i", 0.2776, 0, 0.3493], ["Pd", "4i", 0.1037, 0, 0.4616], ["Pd", "4i", 0.1819, 0, 0.9204], ["Pd", "4i", 0.3554, 0, 0.7998], ["Pd", "4i", 0.4563, 0, 0.2724]], "relaxed_in": "r²SCAN", "before_relaxation": {"source": "a calculated one from the Alexandria database", "space_group": "C2/m", "cell": {"a": 14.035, "b": 3.992, "c": 6.261, "beta": 106.96}, "sites": [["Hf", "2a", 0, 0, 0], ["Fe", "4i", 0.2758, 0, 0.3529], ["Pd", "4i", 0.1015, 0, 0.4602], ["Pd", "4i", 0.1824, 0, 0.9183], ["Pd", "4i", 0.3567, 0, 0.802], ["Pd", "4i", 0.4553, 0, 0.2715]]}}, "values": {"formation_energy_eV_per_atom": -0.377, "energy_above_hull_meV_per_atom": 49, "cohesive_energy_eV_per_atom": 4.79, "band_gap_eV": 0.0, "states_at_fermi_level_per_eV_per_atom": 0.55, "unenhanced_sommerfeld_coefficient_mJ_per_K2_per_mol_of_atoms": 1.29, "density_g_per_cm3": 11.53, "volume_Å3_per_atom": 14.95, "magnetic_order": "ferromagnetic", "kind_of_order_is_decided_in_this_method": true, "net_moment_μB_per_formula_unit": 7.54, "formation_energy_with_spin_orbit_eV_per_atom": -0.376, "band_gap_with_spin_orbit_eV": 0.0, "states_at_fermi_level_with_spin_orbit_per_eV_per_atom": 0.55, "dimensions_of_bonding": 3, "is_polar": false, "nearest_neighbours_Å": {"Fe–Pd": 2.6, "Hf–Pd": 2.72}, "neighbours": {"Hf": "12 Pd at 2.72 to 2.83 Å [cuboctahedron]", "Fe": "10 Pd at 2.60 to 2.78 Å and 2 Fe at 3.00 Å [cuboctahedron]", "Pd1": "3 Fe (2 at 2.62 and 1 at 2.71 Å), 8 Pd at 2.74 to 3.06 Å and 1 Hf at 2.80 Å", "Pd2": "3 Fe (1 at 2.60 and 2 at 2.78 Å), 8 Pd at 2.71 to 2.80 Å and 1 Hf at 2.72 Å [cuboctahedron]", "Pd3": "3 Fe (2 at 2.68 and 1 at 2.69 Å), 7 Pd at 2.73 to 2.86 Å and 2 Hf at 2.83 Å [cuboctahedron]", "Pd4": "1 Fe at 2.67 Å, 9 Pd at 2.73 to 2.88 Å and 2 Hf at 2.81 Å [cuboctahedron]"}, "shortest_distances_of_other_pairs_Å": {"Hf–Fe": 3.8, "Hf–Hf": 3.98}, "lowest_mixture_of_other_formulas": [{"formula": "Hf3FePd12", "space_group": "P4/mmm", "share_of_atoms": 0.485, "formation_energy_eV_per_atom": -0.71, "structure_is_from": "Alexandria"}, {"formula": "FePd2", "space_group": "I4/mmm", "share_of_atoms": 0.333, "formation_energy_eV_per_atom": -0.161, "structure_is_from": "Alexandria"}, {"formula": "Fe2Pd7", "space_group": "Fmmm", "share_of_atoms": 0.182, "formation_energy_eV_per_atom": -0.157, "structure_is_by_analogy": true}], "energy_above_that_mixture_meV_per_atom": 49}, "run_times": {"relaxation_and_ground_state": ["The learned potential PET-OMat, first guess at the structure, which DFT may not use (11 atoms): 8 s on 4 vCPUs (AMD EPYC).", "r²SCAN single point (11 atoms, 72 k-points, spin-polarised): 24 s on 4 vCPUs (AMD EPYC).", "r²SCAN single point, 21 runs: from 7 s (11 atoms, 336 k-points, light settings) to 3.5 min (44 atoms, 160 k-points, spin-polarised) on 16 vCPUs, summing to 15 min.", "r²SCAN relaxation, 2 runs (spin-polarised): 31 s (11 atoms, 240 k-points, 5 steps) and 52 s (22 atoms, 120 k-points, 4 steps) on 16 vCPUs (AMD EPYC).", "r²SCAN single point with band energies (11 atoms, 640 k-points, bands at 404 k-points, spin-polarised): 50 s on 16 vCPUs (AMD EPYC).", "r²SCAN single point with density of states (11 atoms, 135 k-points, 1,080-point k-mesh for the density of states, spin-polarised): 31 s on 16 vCPUs (AMD EPYC).", "r²SCAN+SOC single point with density of states (11 atoms, 135 k-points, 1,080-point k-mesh for the density of states): 83 s on 16 vCPUs (AMD EPYC).", "Together these used 5.2 vCPU-hours."]}}